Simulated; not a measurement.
{"formula": "Ca2TaWN5", "space_group": "Cmc2_1", "property": "orbital make-up of the electronic states", "method": {"name": "r²SCAN, with Löwdin's projections of the states", "program": "our DFT code", "known_error": "In our tests on 61 crystals, our DFT code and VASP agreed within 0.05 eV on a centre and 1 point on a share nine times in ten, but another choice of orbitals often changes a share by 10 to 60% of itself, and typically moves a centre by 0.1 eV, or by 0.3 for an early metal's d and 0.7 for a metal's p."}, "notes": ["Our DFT code projects the states on free atoms' orbitals, made orthogonal by Löwdin's method, and our own script averages over energy, so counts and shares are approximate.", "A shell's centre is the mean energy of the middle 80% of its filled states, over all its element's atoms, and its marks are the means around their 10% and 90% points. Its count includes its share of the bonds, so a formally empty shell has one too.", "What a shell has below the lowest energy that is counted, as in the 2s bands of N, O and F, is left out, so its count can be short.", "Energies are from the valence-band top, and states are counted down to −12 eV. A shell may have gaps between its marks, so its centre is a mean and needn't be a level. Weight in a distant band can pull a mark far out, and the centre too.", "The shares of the highest filled and the lowest empty state are means over any states that are degenerate with them. Those within 0.3 eV can differ, since a flatter band nearby can outweigh that state.", "The rest of the states lies in shells that aren't named, such as most elements' outer s, or in no orbital, as between the atoms. Most metals' empty p shells aren't projected on, so their neighbours' counts and shares take in part of that weight.", "The empty d shell of Ca is projected on for the shares, and not for the counts.", "The d shell of Ca is wide enough to take in part of the neighbours' states, so its weight in the filled states can be too high.", "These states are calculated without spin–orbit coupling, which would split Ta 5d and W 5d.", "The remaining notes are on the crystal's structure and ground state.", "The gap in r²SCAN is typically 20 to 30% too narrow, by our tests."], "structure": {"cell": {"a": 3.286, "b": 13.36, "c": 10.987}, "sites": [["Ca", "4a", 0, 0.0917, 0], ["Ca", "4a", 0, 0.1481, 0.3468], ["Ta", "4a", 0, 0.2284, 0.6222], ["W", "4a", 0, 0.4517, 0.2266], ["N", "4a", 0, 0.0478, 0.6367], ["N", "4a", 0, 0.2754, 0.0108], ["N", "4a", 0, 0.3138, 0.2584], ["N", "4a", 0, 0.3655, 0.6622], ["N", "4a", 0, 0.4941, 0.8765]], "relaxed_in": "r²SCAN", "starting_structure": "a calculated one from the Alexandria database"}, "values": {"filled_shells": {"Ta 5d": {"electrons_per_atom": 2.8, "centre_eV": -3.1, "lower_mark_eV": -4.7, "upper_mark_eV": -1.3}, "W 5d": {"electrons_per_atom": 3.5, "centre_eV": -4.36, "lower_mark_eV": -5.5, "upper_mark_eV": -2.2}, "N 2p": {"electrons_per_atom": 4.3, "centre_eV": -2.51, "lower_mark_eV": -4.9, "upper_mark_eV": -0.6}}, "shares_within_0.3_eV_of_the_valence_band_top_percent": {"N 2p": 90, "Ca 3d": 4, "Ta 5d": 2, "W 5d": 1, "the rest": 3}, "shares_within_0.3_eV_of_the_conduction_band_bottom_percent": {"W 5d": 41, "Ta 5d": 24, "N 2p": 21, "Ca 3d": 8, "the rest": 6}, "shares_of_the_highest_filled_state_percent": {"N 2p": 92, "Ca 3d": 3, "W 5d": 1, "Ta 5d": 1, "the rest": 3}, "shares_of_the_lowest_empty_state_percent": {"W 5d": 38, "Ta 5d": 30, "N 2p": 20, "Ca 3d": 8, "the rest": 5}}, "ground_state": {"method": "r²SCAN", "program": "our DFT code", "energy_above_hull_meV_per_atom": 62, "magnetic_order": "none"}, "run_times": {"this_property": ["Our DFT code, r²SCAN single point with density of states, 2 runs (18 atoms, 192 k-points, 1,445-point k-mesh for the density of states): 63 to 66 s each on 16 vCPUs (AMD EPYC).", "Of these, the runs added for the analysis of the shells (methods run: r²SCAN) used 17 vCPU-minutes.", "Of these, the runs added for the analysis of the band edges (methods run: r²SCAN) used 18 vCPU-minutes.", "A calculation may also rest on runs that weren't added for it."]}}